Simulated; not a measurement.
{"formula": "Fe3Al", "space_group": "P4/mmm", "property": "relaxed structure and formation energy", "method": {"name": "r²SCAN", "program": "dft", "known_error": "On magnetic metals in our tests, it missed measured formation enthalpies by 0.08 eV per atom and volumes by 2% on average. Its competing phases and elements may have used any of our builds. Put on one zero, their energies agreed within 0.13 meV per atom in nine of ten, but about one magnetic run in fifty ended in another state."}, "notes": ["A learned potential took the relaxation's first steps, and DFT finished it. No distortion of lower symmetry was looked for, except any that an order of spins or orbitals brings, so the crystal may be unstable against one.", "The hull is built from a list of measured and predicted phases of these elements, in the same method. Most of those were relaxed by a learned potential and then loosely by DFT, which in a few left the potential's cell as it was.", "In our tests the cohesive energies of 22 transition metals missed by 0.4 eV per atom on average, and a compound carries its elements' errors in proportion.", "The states at the Fermi level are averaged over about 0.1 eV.", "A label such as Fe1 counts that element's sites, in the structure's order.", "The formation energy is relative to ferromagnetic bcc Fe and fcc Al.", "r²SCAN puts the magnetic metals Cr, Fe and Co too low in energy beside many of their compounds, so one that has been made can seem unstable, most of all where that element is among its competing phases. In our tests, the formation energies of CoSb, Co₂P, Zr₂Co, HfCo₂, FeGe, FeSi and Cr₃Si lay about 0.1 to 0.2 eV per atom above measured ones, but those of Pt's alloys with Cr or Fe (CrPt₃, FePt, FePt₃ and Fe₃Pt) lay about as far below.", "r²SCAN can give a metal moments that are too large, or that the real one lacks, and can choose the wrong order."], "caution": "Some of these results are doubtful; see the notes after them.", "structure": {"cell": {"a": 3.02, "c": 5.355}, "sites": [["Fe", "1a", 0, 0, 0], ["Fe", "2h", 0.5, 0.5, 0.2387], ["Al", "1b", 0, 0, 0.5]], "relaxed_in": "r²SCAN", "before_relaxation": {"source": "a calculated one from the Alexandria database", "space_group": "P4/mmm", "cell": {"a": 3, "c": 5.373}, "sites": [["Fe", "1a", 0, 0, 0], ["Fe", "2h", 0.5, 0.5, 0.2403], ["Al", "1b", 0, 0, 0.5]]}}, "values": {"formation_energy_eV_per_atom": -0.139, "energy_above_hull_meV_per_atom": 49, "cohesive_energy_eV_per_atom": 4.54, "band_gap_eV": 0.0, "states_at_fermi_level_per_eV_per_atom": 0.46, "unenhanced_sommerfeld_coefficient_mJ_per_K2_per_mol_of_atoms": 1.08, "density_g_per_cm3": 6.61, "volume_Å3_per_atom": 12.21, "magnetic_order": "ferromagnetic", "kind_of_order_is_decided_in_this_method": true, "net_moment_μB_per_formula_unit": 7.43, "dimensions_of_bonding": 3, "is_polar": false, "nearest_neighbours_Å": {"Fe–Fe": 2.49, "Fe–Al": 2.55}, "neighbours": {"Fe1": "8 Fe at 2.49 Å and 2 Al at 2.68 Å", "Fe2": "6 Fe (4 at 2.49, 1 at 2.56 and 1 at 2.80 Å) and 4 Al at 2.55 Å", "Al": "10 Fe (8 at 2.55 and 2 at 2.68 Å) and 4 Al at 3.02 Å"}, "lowest_mixture_of_other_formulas": [{"formula": "Fe2Al", "space_group": "P-3m1", "share_of_atoms": 0.5, "formation_energy_eV_per_atom": -0.227, "structure_is_from": "Alexandria"}, {"formula": "Fe5Al", "space_group": "C2/m", "share_of_atoms": 0.5, "formation_energy_eV_per_atom": -0.138, "structure_is_by_analogy": true}], "energy_above_that_mixture_meV_per_atom": 44}, "measured": ["Measured on Fe3Al (Fm-3m): band gap 0 eV (metallic, no gap).", "Measured on Fe3Al (DO3, Fm-3m): density 6.72 g/cm³ (listed for Cr-containing Fe3Al (about 5% Cr, minor Mo, Nb, Zr, B)).", "Measured on Fe3Al (Fm-3m): density 6.7 g/cm³.", "Measured on Fe3Al (Fm-3m): density 6.72 g/cm³.", "Measured on Fe3Al (Fm-3m): formation enthalpy -78 kJ/mol (assessed experimental data).", "Measured on Fe3Al (Fm-3m): saturation moment per atom 1.3 μB."], "notes_on_the_results": {"notes": ["The crystal lies 49 meV per atom above another structure of this formula, one from our own calculations in space group R-3m. That structure has a formation energy of −0.188 eV per atom and 12.2 Å³ per atom, and is listed with 8 atoms in its primitive cell. On its own mesh of k-points, that structure's gap is zero in r²SCAN.", "Another structure of this formula, one from the Materials Project in space group Fm-3m, lies 3 meV per atom below the crystal, which counts as a tie, and has nearly the same volume."]}, "run_times": {"relaxation_and_ground_state": ["The learned potential PET-OMat, first guess at the structure, which DFT may not use (4 atoms): 7 s on 4 vCPUs (AMD EPYC).", "r²SCAN single point, 16 runs: from 4 s (4 atoms, 192 k-points, spin-polarised) to 12 s (8 atoms, 864 k-points, spin-polarised) on 4 vCPUs (AMD EPYC), summing to 2.0 min.", "r²SCAN single point, 2 runs (spin-polarised, light settings): 6 s (8 atoms, 400 k-points) and 11 s (16 atoms, 160 k-points) on 16 vCPUs (Intel Xeon).", "r²SCAN relaxation (4 atoms, 810 k-points, spin-polarised, 7 steps): 11 s on 4 vCPUs (AMD EPYC).", "r²SCAN relaxation, 6 runs (spin-polarised): from 7 s (8 atoms, 400 k-points, 3 steps) to 48 s (16 atoms, 180 k-points, 15 steps) on 16 vCPUs (Intel Xeon), summing to 2.1 min.", "r²SCAN single point (8 atoms, 400 k-points, spin-polarised, light settings): 13 s on 4 vCPUs (AMD EPYC).", "r²SCAN single point with band energies (4 atoms, 4,356 k-points, bands at 378 k-points, spin-polarised): 14 s on 16 vCPUs (Intel Xeon).", "Together these used 53 vCPU-minutes."]}}